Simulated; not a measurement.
{"formula": "(H3O)Cl·5H2O", "space_group": "Pbcm", "property": "effective masses", "method": {"name": "r²SCAN+rVV10 without spin–orbit coupling or phonons, as the bare bands' conductivity masses, averaged over each edge's carriers at 300 K", "program": "The DFT code and BoltzTraP2 26.3.1"}, "notes": ["A carrier's mass is the harmonic mean over directions.", "The distance to the next band is the least at one k-point, among the states within 0.1 eV of the edge.", "Values are capped at 50 mₑ. A heavier mass is only rough, and the interpolation's noise can make it far too light.", "Coordinates of k are in the reciprocal axes of the conventional cell.", "The remaining notes are on the crystal's structure and ground state.", "In a crystal of molecules, the gap in r²SCAN+rVV10 was typically 35 to 45% narrower than by G₀W₀ in our tests."], "caution": "Some of these results are doubtful; see the notes after them.", "structure": {"cell": {"a": 6.017, "b": 6.244, "c": 18.013}, "sites": [["O", "4d", 0.0779, 0.0684, 0.25], ["O", "4d", 0.4087, 0.3185, 0.25], ["O", "8e", 0.136, 0.6314, 0.6143], ["O", "8e", 0.4148, 0.5321, 0.1319], ["H", "4d", 0.2741, 0.2153, 0.25], ["H", "8e", 0.0161, 0.6707, 0.5802], ["H", "8e", 0.0845, 0.5241, 0.7062], ["H", "8e", 0.2176, 0.5203, 0.5878], ["H", "8e", 0.312, 0.6547, 0.1281], ["H", "8e", 0.3803, 0.0577, 0.5891], ["H", "8e", 0.4044, 0.0881, 0.7025], ["Cl", "4c", 0.2421, 0.25, 0]], "relaxed_in": "r²SCAN+rVV10", "starting_structure": "a calculated one from the Materials Project"}, "values": {"electron_mass_mₑ": 0.49, "electron_masses_by_direction_mₑ": {"along b": 0.48, "along a": 0.49, "along c": 0.51}, "electron_density_of_states_mass_mₑ": 0.49, "effective_density_of_conduction_states_at_300_K_per_cm3": 8.6e+18, "conduction_bottom_at": "Γ", "distance_to_the_next_conduction_band_eV": 0.3, "hole_mass_mₑ": 12, "hole_masses_by_direction_mₑ": {"along b": 7.1, "along a": 8.7, "along c": "over 50"}, "hole_density_of_states_mass_mₑ": 16, "effective_density_of_valence_states_at_300_K_per_cm3": 1.6e+21, "valence_top_at": "near k = (0.47, 0.41, 0)", "distance_to_the_next_valence_band_eV": 0.0}, "ground_state": {"method": "r²SCAN+rVV10", "program": "dft", "energy_above_hull_meV_per_atom": 2, "magnetic_order": "none"}, "notes_on_the_results": {"notes": ["Holes, whose edge lies at a point near k = (0.47, 0.41, 0): 7.09 mₑ along b, 8.73 along a and 200 along c, with a harmonic mean of 11.5. Their density-of-states mass, with all bands and valleys, is 15.9 mₑ. At the edge's own wavevector, the next band lies 0.01 eV lower. Among the states within 0.1 eV of the edge, that vertical distance falls to zero."], "on_the_method": {"known_error": "We have no test on crystals of molecules or on bands as narrow as its holes', whose masses depend strongly on the functional, and whose real carriers often hop as small polarons."}}, "run_times": {"this_property": ["r²SCAN+rVV10 single point with band energies, 7 runs (80 atoms, 18 k-points): from 7 s (bands at 1 k-point) to 2.9 min (bands at 320 k-points) on 16 vCPUs (Intel Xeon), summing to 7.0 min.", "BoltzTraP2, band interpolation and Boltzmann transport (80 atoms, 14 bands, 342 irreducible k-points): 7 s on 4 vCPUs (AMD EPYC).", "Together these used 1.9 vCPU-hours."]}}